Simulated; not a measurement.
{"formula": "C20H16MnN6O10", "space_group": "P-1", "property": "effective masses", "method": {"name": "r²SCAN+rVV10 without spin–orbit coupling or phonons, as the bare bands' conductivity masses, averaged over each edge's carriers at 300 K", "program": "The DFT code and BoltzTraP2 26.3.1"}, "notes": ["A carrier's mass is the harmonic mean over directions.", "The distance to the next band is the least at one k-point, among the states within 0.1 eV of the edge.", "A density-of-states mass is that of one band with both spins which would hold as many carriers.", "The moments are held in their order, which a real crystal may have lost at 300 K. Another order, even of nearly the same energy, can halve or double a heavy mass.", "Values are capped at 50 mₑ. A heavier mass is only rough, and the interpolation's noise can make it far too light.", "Coordinates of k are in the reciprocal axes of the conventional cell.", "The remaining notes are on the crystal's structure and ground state.", "Without a U, the gap in r²SCAN+rVV10 of a compound with moments on an open d shell can be several times too narrow.", "r²SCAN+rVV10 can choose the wrong magnetic order, or give one to a crystal that really has none."], "caution": "Some of these results are doubtful; see the notes after them.", "structure": {"cell": {"a": 6.705, "b": 8.235, "c": 9.334, "alpha": 82.94, "beta": 85.76, "gamma": 74.68}, "sites": [["Mn", "1a", 0, 0, 0], ["C", "2i", 0.1705, 0.312, 0.5365], ["C", "2i", 0.1747, 0.6238, 0.0137], ["C", "2i", 0.1895, 0.296, 0.3895], ["C", "2i", 0.1935, 0.1686, 0.6345], ["C", "2i", 0.231, 0.0118, 0.5816], ["C", "2i", 0.2402, 0.6789, 0.8667], ["C", "2i", 0.2484, 0.0068, 0.432], ["C", "2i", 0.2526, 0.8577, 0.6796], ["C", "2i", 0.346, 0.5859, 0.7581], ["C", "2i", 0.4647, 0.4065, 0.7564], ["O", "2i", 0.0677, 0.73, 0.0898], ["O", "2i", 0.2281, 0.4635, 0.0596], ["O", "2i", 0.2814, 0.0166, 0.0803], ["O", "2i", 0.4478, 0.3073, 0.8704], ["O", "2i", 0.4257, 0.6329, 0.3534], ["N", "2i", 0.1853, 0.8475, 0.8174], ["N", "2i", 0.2301, 0.1452, 0.3384], ["N", "2i", 0.3482, 0.7015, 0.6409], ["H", "2i", 0.1424, 0.4359, 0.5733], ["H", "2i", 0.1764, 0.4051, 0.3095], ["H", "2i", 0.1848, 0.1784, 0.7493], ["H", "2i", 0.2668, 0.0781, 0.1679], ["H", "2i", 0.2783, 0.8876, 0.3852], ["H", "2i", 0.3199, 0.3911, 0.9798], ["H", "2i", 0.3878, 0.9099, 0.0989], ["H", "2i", 0.4087, 0.6703, 0.5404]], "relaxed_in": "r²SCAN+rVV10", "starting_structure": "a measured one from the Crystallography Open Database"}, "values": {"electron_mass_mₑ": 8.4, "electron_masses_by_direction_mₑ": {"at 3° from c": 4.7, "at 7° from a": 8.8, "normal to the ac plane": 33}, "electron_density_of_states_mass_mₑ": 6.5, "effective_density_of_conduction_states_at_300_K_per_cm3": 4.2e+20, "conduction_bottom_at": "zone-boundary point k = (0.5, 0, 0.5)", "distance_to_the_next_conduction_band_of_its_spin_eV": 0.01, "distance_to_the_conduction_bottom_of_the_other_spin_eV": 0.01, "hole_mass_mₑ": 36, "hole_masses_by_direction_mₑ": {"along a": 13, "at 8° from the normal to the ac plane": "over 50", "at 2° from the normal to the ab plane": "over 50"}, "hole_density_of_states_mass_mₑ": 11, "effective_density_of_valence_states_at_300_K_per_cm3": 8.5e+20, "valence_top_at": "zone-boundary point k = (0.5, 0.5, 0.5)", "distance_to_the_next_valence_band_of_its_spin_eV": 0.47, "distance_to_the_valence_top_of_the_other_spin_eV": 1.45}, "ground_state": {"method": "r²SCAN+rVV10", "program": "dft", "energy_above_hull_meV_per_atom": 169, "magnetic_order": "ferromagnetic", "kind_of_order_is_decided_in_this_method": false}, "notes_on_the_results": {"notes": ["The valence band comes within 0.02 eV of its top at the zone-boundary point k = (0.5, 0, 0.5) too.", "Holes, whose edge lies at the zone-boundary point k = (0.5, 0.5, 0.5): 13.0 mₑ along a, 160 at 8° from the normal to the ac plane and 3100 at 2° from the normal to the ab plane, with a harmonic mean of 36.0. Their band comes within 0.02 eV of that edge at the zone-boundary point k = (0.5, 0, 0.5), where the gap counts as direct. Their density-of-states mass, that of one band with both spins which would hold as many carriers as all their valleys do, is 10.5 mₑ. At the edge's own wavevector, the next band of its spin lies 0.54 eV lower. Among the states within 0.1 eV of the edge, that vertical distance falls to about 0.47 eV. The other spin's edge lies about 1.45 eV lower.", "The gap of these bands, 1.70 eV, is well under HSE06's, 3.45, so their edges may be other states than the real ones, or have other shapes.", "The remaining notes are on the crystal's structure and ground state.", "Its volume ends 7% smaller than in the measured structure from which it began. The calculation leaves out thermal and zero-point expansion.", "The magnetic order is undecided, since the lowest states are too close to rank with confidence."], "on_the_method": {"known_error": "We have no test on magnets or on crystals of molecules or on bands as narrow as its electrons' and holes', whose masses depend strongly on the functional, and whose real carriers often hop as small polarons."}}, "run_times": {"this_property": ["r²SCAN+rVV10 single point with band energies, 5 runs (53 atoms, 90 k-points, spin-polarised): from 48 s (bands at 1 k-point) to 75 s (bands at 320 k-points) on 16 vCPUs, summing to 5.4 min.", "BoltzTraP2, band interpolation and Boltzmann transport (53 atoms, 9 bands, 316 irreducible k-points): 5 s on 4 vCPUs (AMD EPYC).", "Together these used 87 vCPU-minutes."]}}